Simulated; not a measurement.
{"formula": "RbNa2SbCl6", "space_group": "R3", "property": "band gap", "method": {"name": "HSE06, without phonons or spin–orbit coupling, but for the values that name the coupling", "program": "dft"}, "notes": ["HSE06's band edges were sought on its k-mesh, at points where the ground state's bands lie at or near their edges, and where its own levels pointed to a narrower gap. So a place that symmetry doesn't fix is usually taken from those bands, and is only rough.", "The change that spin–orbit coupling makes to the gap is from HSE06 made self-consistent with it.", "Coordinates of k are in the reciprocal axes of the conventional cell."], "values": {"band_gap_eV": 4.49, "gap_type": "indirect", "valence_top_at": "near k = (0.33, 0, 0)", "conduction_bottom_at": "zone-boundary point k = (0, 0, 1.5)", "least_direct_gap_eV": 4.55, "least_direct_gap_at": "zone-boundary point k = (0, 0, 1.5)", "band_gap_with_spin_orbit_eV": 4.29, "least_direct_gap_with_spin_orbit_eV": 4.34}, "structure": {"cell": {"a": 7.173, "c": 18.976}, "sites": [["Rb", "3a", 0, 0, 0], ["Na", "3a", 0, 0, 0.2056], ["Na", "3a", 0, 0, 0.7286], ["Sb", "3a", 0, 0, 0.5305], ["Cl", "9b", -0.0032, 0.325, 0.1278], ["Cl", "9b", 0.1028, 0.7429, 0.2855]], "relaxed_in": "r²SCAN+rVV10", "starting_structure": "a calculated one from the Alexandria database"}, "ground_state": {"method": "r²SCAN+rVV10", "program": "dft", "energy_above_hull_meV_per_atom": 42, "band_gap_eV": 3.88, "band_gap_with_spin_orbit_eV": 3.69, "magnetic_order": "none"}, "notes_on_the_results": {"on_the_method": {"known_error": "In our tests on ten ionic halides to which it gave 4 to 6 eV, HSE06 was 1.1 to 2.6 eV narrower than the measured band gap."}}, "run_times": {"this_property": ["HSE06 single point with band energies, 2 runs (10 atoms): 26 s (16 k-points, bands at 4 k-points) and 37 s (25 k-points, bands at 6 k-points) on 16 vCPUs (Intel Xeon).", "HSE06+SOC single point with band energies (10 atoms, 16 k-points, bands at 4 k-points): 3.3 min on 16 vCPUs (Intel Xeon).", "Together these used 70 vCPU-minutes."]}}